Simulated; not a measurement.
{"formula": "SbI3", "space_group": "R-3", "property": "relaxed structure and ground state", "method": {"name": "r²SCAN", "program": "VASP 6.6.1", "in_general": "The crystal is relaxed with density functional theory in VASP, a plane-wave PAW code, using r²SCAN, a meta-GGA functional, with spin. DFT starts from a learned potential's guess (PET-MAD or PET-OMat) where that lies near the starting structure, and from the starting structure too where the guess goes far. A few collinear magnetic orders are tried wherever a moment survives, and the relaxation keeps the starting symmetry unless such an order lowers it. All this is at 0 K, for perfectly ordered crystals, without zero-point energy, spin–orbit coupling, a Hubbard U or long-range dispersion forces. VASP gives the energies, forces and stresses, and our own optimiser moves the atoms and the cell, with the stress corrected for the finite cutoff.", "caveats": ["Spin–orbit coupling, which is left out, may narrow this gap. In our tests on 207 iodides, pooled over methods from PBE and r²SCAN to hybrids and G₀W₀, it took 0.2 eV off the gap in the median, and up to 0.5."]}, "values": {"volume_Å3_per_atom": 44.39, "density_g_per_cm3": 4.7, "formation_energy_eV_per_atom": -0.385, "cohesive_energy_eV_per_atom": 1.95, "band_gap_eV": 2.34, "least_direct_gap_eV": 2.36, "magnetic_order": "none"}, "structure": {"cell": {"a": 7.564, "c": 21.5}, "sites": [["Sb", "6c", 0, 0, 0.1697], ["I", "18f", 0.0149, 0.3382, 0.9161]], "relaxed_in": "r²SCAN", "starting_structure": "a measured one from the Crystallography Open Database", "before_relaxation": {"space_group": "R-3", "cell": {"a": 7.48, "c": 20.9}, "sites": [["Sb", "6c", 0, 0, 0.182], ["I", "18f", 0.002, 0.3415, 0.9195]]}}, "measured": ["Measured at an unlisted temperature: a = 7.480 Å and c = 20.900 Å (Zeitschrift für Kristallographie 123, 67, 1966; COD 8104286). The relaxed volume is 5.2% larger. In the measured cell, the relaxed fractional coordinates put every atom within 0.26 Å of its measured place."], "notes_on_the_results": {"notes": ["Relaxed SbI₃: space group R-3, 8 atoms in the primitive cell, 44.39 Å³ per atom, 4.70 g/cm³", "Neighbours: Sb has 6 I (3 at 2.99 and 3 at 3.11 Å) [SbI₆ octahedron]. I has 2 Sb at 2.99 and 3.11 Å (92° apart).", "The strongest bonds, judged by their lengths, form layers, and the shortest contact between those is I–I at 4.39 Å.", "DFT ends in this structure both from the starting structure and from a learned potential's guess.", "Formation energy: −0.385 eV per atom, from rhombohedral Sb (space group R-3m) and solid I₂ (space group Cmce).", "Cohesive energy: 1.95 eV per atom, from free atoms. The elements' own are Sb 2.53, I 1.25. These all leave out spin–orbit coupling, which usually lowers a free atom's energy more than a bound one's, and so would probably lower the crystal's cohesive energy by up to about 0.24 eV per atom.", "Magnetism: no moments survive from a start with parallel spins.", "Band gap (r²SCAN): 2.34 eV, indirect, from a point near k = (0.05, 0.1, 1.42) to the zone-boundary point k = (0, 0, 1.5). At their nearest, the two edges' k-points lie 0.12 Å⁻¹ apart. The least direct gap is 2.36 eV, at the zone-boundary point k = (0, 0, 1.5). Spin–orbit coupling, which is left out, may narrow this gap. In our tests on 207 iodides, pooled over methods from PBE and r²SCAN to hybrids and G₀W₀, it took 0.2 eV off the gap in the median, and up to 0.5. Here k is in the reciprocal axes of the conventional cell."]}, "run_times": {"this_calculation": ["VASP, r²SCAN single point, 2 runs (8 atoms, 16 k-points, spin-polarised, light settings): 2.0 to 2.1 min each on 4 vCPUs (AMD EPYC).", "The learned potential PET-OMat, finite-difference Hessian to precondition DFT's relaxation, 3 runs (8 atoms): 12 to 14 s each on 4 vCPUs (AMD EPYC), summing to 39 s.", "VASP, r²SCAN relaxation, 2 runs (8 atoms, 16 k-points, 6 steps): 5.8 to 6.7 min each on 4 vCPUs (AMD EPYC).", "VASP, r²SCAN relaxation (8 atoms, 4×4×4 k-mesh, 3 steps): 3.3 min on 16 vCPUs (AMD EPYC).", "VASP, r²SCAN single point with band energies (8 atoms, 3×3×3 k-mesh, bands at 106 k-points): 15 min on 4 vCPUs (AMD EPYC).", "Together these used 3.0 vCPU-hours."]}}